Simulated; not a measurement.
{"formula": "Na3PS4", "space_group": "P-42_1c", "property": "Seebeck coefficient against doping and temperature", "of": {"carriers": "holes"}, "method": {"name": "Boltzmann equation at a constant relaxation time, on r²SCAN's bands with spin–orbit coupling", "program": "The DFT code and BoltzTraP2 26.3.1", "known_error": "In our only tests with gaps over 1 eV in r²SCAN, on three oxides and TiCoSb, whose gaps reach 2.2 eV, it fell short of all 14 measured coefficients, typically by a third."}, "notes": ["BoltzTraP2 interpolated the bands from 61 k-points that symmetry leaves distinct, and misses further points near the edges by about 2 meV.", "Each mass is that of one parabolic band with as many holes and the same conductivity or Seebeck coefficient.", "The values without an axis are for grains of all orientations side by side.", "While one sign of carrier conducts, the coefficient depends on how the relaxation time changes with energy, and not on its length. The second set of values has scattering in proportion to the density of states, which in doped crystals missed measurements by more, nearly always falling short, and sometimes had the wrong sign.", "Doping only moves the Fermi level in the static crystal's bands, which is crude at 10²¹ per cm³. Phonon drag and polarons are left out, and whether the crystal can be so doped or so heated isn't calculated.", "The remaining notes are on the crystal's structure and ground state.", "The gap in r²SCAN is typically 20 to 30% too narrow, by our tests."], "caution": "Some of these results are doubtful; see the notes after them.", "values": {"net_doping_per_cm3": [1e+18, 1e+19, 1e+20, 1e+21], "seebeck_coefficient_microvolt_per_K": {"300 K": [601, 404, 221, 86], "600 K": [711, 513, 318, 142], "900 K": [759, 561, 363, 172]}, "seebeck_coefficient_with_scattering_by_density_of_states_microvolt_per_K": {"300 K": [509, 315, 146, 52], "600 K": [633, 435, 245, 93], "900 K": [694, 496, 301, 122]}, "seebeck_coefficient_by_axis_microvolt_per_K": {"a": {"300 K": [607, 410, 225, 87], "600 K": [714, 516, 321, 143], "900 K": [761, 563, 366, 174]}, "c": {"300 K": [592, 395, 214, 84], "600 K": [705, 507, 313, 139], "900 K": [755, 556, 359, 169]}}, "conductivity_over_relaxation_time_1e18_per_ohm_m_s": {"300 K": [0.02, 0.2, 2.0, 18], "600 K": [0.019, 0.19, 1.9, 18], "900 K": [0.017, 0.17, 1.7, 16]}, "conductivity_over_relaxation_time_by_axis_1e18_per_ohm_m_s": {"a": {"300 K": [0.019, 0.19, 1.9, 18], "600 K": [0.018, 0.18, 1.8, 18], "900 K": [0.017, 0.17, 1.7, 16]}, "c": {"300 K": [0.022, 0.22, 2.1, 19], "600 K": [0.02, 0.2, 1.9, 18], "900 K": [0.017, 0.17, 1.7, 16]}}, "fermi_level_below_the_valence_band_top_eV": {"300 K": [-0.11, -0.05, 0.02, 0.14], "600 K": [-0.28, -0.16, -0.04, 0.12], "900 K": [-0.48, -0.3, -0.12, 0.09]}, "conductivity_mass_in_electron_masses": {"300 K": [1.4, 1.4, 1.4, 1.5], "600 K": [1.5, 1.5, 1.5, 1.6], "900 K": [1.7, 1.7, 1.7, 1.8]}, "seebeck_mass_in_electron_masses": {"300 K": [2.3, 2.3, 2.5, 3.0], "600 K": [2.7, 2.7, 2.7, 2.8], "900 K": [2.6, 2.6, 2.6, 2.5]}, "highest_power_factor_over_relaxation_time_1e10_W_per_m_K2_s": {"300 K": 14, "600 K": 36, "900 K": 47}, "doping_at_that_power_factor_per_cm3": {"300 K": 8e+20, "600 K": 9e+20, "900 K": 1e+21}, "seebeck_coefficient_at_that_power_factor_microvolt_per_K": {"300 K": 96, "600 K": 147, "900 K": 172}, "with_a_coefficient_of_at_least_100_microvolt_per_K": {"highest_power_factor_over_relaxation_time_1e10_W_per_m_K2_s": {"300 K": 14}, "doping_at_that_power_factor_per_cm3": {"300 K": 7e+20}, "seebeck_coefficient_at_that_power_factor_microvolt_per_K": {"300 K": 101}}, "gap_of_these_bands_eV": 2.66}, "structure": {"cell": {"a": 6.925, "c": 7.114}, "sites": [["Na", "2a", 0, 0, 0], ["Na", "4d", 0, 0.5, 0.0844], ["P", "2b", 0, 0, 0.5], ["S", "8e", 0.151, 0.1914, 0.3349]], "relaxed_in": "r²SCAN", "starting_structure": "a measured one from the Crystallography Open Database"}, "ground_state": {"method": "r²SCAN", "program": "dft", "energy_above_hull_meV_per_atom": 0, "magnetic_order": "none"}, "notes_on_the_results": {"notes": ["The bands have a gap of 2.66 eV, against a gap of 2.68 eV without spin–orbit coupling.", "Within 0.3 eV of their top, the valence bands have maxima at Γ (one valley), at Γ (one valley, 0.02 eV lower) and at Γ (one valley, 0.07 eV lower).", "The highest power factor is sought among the dopings of 10¹⁷ to 10²¹ per cm³ that give the coefficient the carriers' own sign, and leave the Fermi level within 0.5 eV of the gap. At 900 K it is still rising at one of those limits. At 300 K its coefficient is under 100 μV/K in size, so the carriers' own conduction of heat would leave a poor thermoelectric.", "The remaining notes are on the crystal's structure and ground state.", "An estimate puts this formula's other structure higher. It rests on a stored DFT result in the DFT code's r²SCAN+rVV10, shifted by a fit to the scale of the DFT code's r²SCAN. Only the shift depends on a structure that a learned potential relaxed."]}, "run_times": {"this_property": ["r²SCAN+SOC single point with band energies, 3 runs (16 atoms, 36 k-points): from 11 s (bands at 20 k-points) to 48 s (bands at 49 k-points) on 16 vCPUs, summing to 84 s.", "BoltzTraP2, band interpolation and Boltzmann transport (16 atoms, 18 bands, 61 irreducible k-points): 6 s on 4 vCPUs (AMD EPYC).", "BoltzTraP2, band interpolation and search for valleys (16 atoms, 18 bands, 61 irreducible k-points): 3 s on 4 vCPUs (AMD EPYC).", "Together these used 23 vCPU-minutes."]}}